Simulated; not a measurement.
{"material": "amorphous SiO₂/largely crystalline HfO₂ with an oxide layer of 50% Ce and 50% Ti", "family": "dipole layers between amorphous silica and largely crystalline hafnia", "design": {"dopant": "Ti", "codopant": "Ce", "share": 50}, "added_cations_1e14_per_cm2": {"Ce": 3.63, "Ti": 3.63}, "method": "Learned potentials made this structure. NEP89 quenched the two films, and PET-MAD relaxed them, and then, with every mass set to 25 u, melted the middle of the stack at 5000 K, held it at 3200 K for 4.5 ps, cooled it to 1400 K in 9 ps and then to 100 K, and relaxed it. r²SCAN at 500 eV (PAW, Γ point, dipole correction) then relaxed it for up to 12 steps, towards 0.12 eV/Å. Atoms tagged 0 stayed where the potentials put them, and those tagged 2 moved as one body. The undoped stacks' and crystalline oxides' values were calculated beforehand in the DFT code, with the same PAW files. A threshold shift is the vacuum step of a blank, which is the same stack with a layer of HfO₂, less this stack's.", "check_against_measurements": "This method missed its check: for six elements, differences between mean shifts were 0.32 V off, where 0.25 was allowed and predicting no change gives 0.44. That supports a large change's direction, and not its size. The other quantities are unchecked. No measured shift was compared for Ce. Measured with Ti alone, in other stacks: about +0.25 V for 1 nm of its oxide (Maeng et al., Applied Physics Letters 96, 082905, 2010).", "limits": "There is no silicon channel, gate metal or fixed charge, and the layer was put at the interface by hand. The potentials have no explicit long-range electrostatics. PET-MAD's energies favour large dipoles more than r²SCAN's do, so it probably exaggerates differences between layers. The slab's free faces can set its gap. The melt's height is fixed by an assumed volume for each oxide, which the added thickness mostly repeats.", "note": "This is one small glass. Its step scatters from glass to glass by 0.6 to 1.2 V, depending on the layer, so only the mean of many is a prediction. A state's shares are as the DFT code divides it among the atoms, and another division would give other shares.", "zero_of_the_shifts": "The blank only adds HfO₂ to HfO₂, which should shift nothing, yet its vacuum step lies 0.26 ± 0.05 V from that of the stack with no layer, for an unknown cause. So the zero of these shifts is unsure by about that much, and those from the blank were mostly more negative than the measured ones.", "threshold_shift_of_all_cells_V": {"mean": -0.348, "standard_error": 0.055, "cells": 124, "mean_from_the_stack_with_no_layer": -0.085}, "r2SCAN": {"vacuum_step_hafnia_less_silica_eV": -0.958, "slab_gap_eV": 0.965, "highest_filled_state_shares": {"O": 0.95, "Si": 0.0, "Hf": 0.05, "Ti": 0.0, "Ce": 0.0}, "lowest_empty_state_shares": {"O": 0.03, "Si": 0.0, "Hf": 0.0, "Ti": 0.0, "Ce": 0.97}, "threshold_shift_V": -0.833, "largest_force_left_eV_per_angstrom": 0.092, "dopants": {"Ce": {"effective_coordination_number": 4.77, "oxygen_bond_angstrom": 2.219, "share_of_its_oxygens_on_Si": 0.47, "share_of_its_oxygens_on_Hf": 0.32}, "Ti": {"effective_coordination_number": 4.67, "oxygen_bond_angstrom": 1.891, "share_of_its_oxygens_on_Si": 0.21, "share_of_its_oxygens_on_Hf": 0.63}}, "Si_O_Si_bridges": 42, "oxygens_on_one_Si": 12, "O_O_bonds": 0}, "structure_from_the_learned_potentials": {"cell_angstrom": [10.5, 10.5, 29.0], "elements": "O O Si O Si O Si O O O O Si O Si O O Si O O O O O O Si O O O O Si O O O Si Si Si O O Si O O Si O Si O O Si Si O O Si O Si Si O Si Si O O O O O O O O O O O Si O O Si Si Hf O O Hf O Hf Hf O O O O O O Hf O Hf O O O O O Hf Hf O Hf Hf O O Hf Hf O O Hf Hf Hf O O Hf O Hf O O O O O O Hf Hf O O O Hf O Hf O O O O O O O O O O O O Hf O O O Hf Hf O O O Ti Ti O O Ti O O O O O O Ce Ce O O Ti O O Ce O Ce", "tags": "111000110001001010101111110011110111101001001100010100001011100110110101222222112212222211212222122111211211212111222212121211211121111121121121111111111111111111111111", "positions_angstrom": [[5.753, 4.247, 10.337], [9.994, 6.682, 11.046], [1.004, 6.391, 10.54], [10.055, 2.446, 8.856], [4.059, 4.326, 5.906], [10.076, 6.903, 7.698], [6.469, 8.176, 12.873], [7.659, 1.498, 12.457], [9.13, 8.247, 5.819], [6.52, 6.773, 7.661], [8.006, 0.011, 5.751], [5.35, 9.715, 10.558], [5.602, 4.932, 5.84], [1.937, 6.441, 5.598], [1.411, 7.718, 9.639], [5.473, 0.71, 6.488], [8.445, 6.828, 10.729], [7.048, 4.171, 7.893], [7.653, 7.452, 12.007], [9.766, 10.467, 7.604], [8.907, 0.515, 10.146], [5.636, 8.292, 9.804], [3.926, 10.212, 9.975], [3.212, 1.059, 9.394], [1.09, 5.38, 9.228], [3.033, 1.176, 18.244], [3.003, 5.303, 5.06], [2.064, 6.485, 7.223], [7.669, 1.315, 10.83], [7.989, 4.273, 16.498], [1.886, 3.174, 8.629], [6.32, 0.523, 10.401], [3.913, 1.186, 6.332], [8.546, 9.384, 14.918], [7.145, 4.146, 9.561], [3.87, 9.911, 16.587], [7.749, 2.784, 10.17], [9.46, 9.825, 6.114], [3.417, 4.899, 9.918], [7.665, 1.368, 7.946], [1.809, 9.397, 5.855], [8.184, 7.85, 9.5], [6.841, 5.403, 6.837], [6.835, 9.361, 7.864], [9.136, 0.229, 14.258], [0.917, 2.466, 9.699], [6.793, 7.977, 8.72], [0.389, 10.054, 5.33], [3.007, 0.001, 5.623], [1.961, 3.554, 16.217], [3.948, 2.685, 5.614], [2.472, 4.655, 8.633], [1.074, 7.456, 8.058], [0.328, 6.162, 5.293], [9.141, 1.09, 8.62], [9.542, 6.713, 6.171], [2.668, 3.933, 14.805], [3.537, 4.511, 7.387], [4.034, 2.278, 10.096], [7.31, 2.06, 14.896], [7.971, 5.392, 10.156], [3.166, 1.264, 7.778], [1.465, 8.93, 7.418], [0.749, 3.149, 11.139], [5.597, 9.362, 12.125], [2.218, 7.992, 5.093], [6.271, 3.767, 18.183], [8.57, 1.726, 13.897], [8.254, 5.712, 6.058], [1.664, 1.023, 9.893], [6.946, 0.243, 6.994], [4.268, 3.777, 10.689], [9.841, 8.753, 23.503], [2.838, 2.256, 21.934], [8.087, 4.66, 23.929], [8.09, 0.846, 22.414], [9.836, 2.258, 21.931], [4.589, 0.846, 22.417], [4.576, 5.037, 18.391], [8.124, 1.173, 20.233], [2.838, 7.504, 21.918], [1.09, 9.898, 23.935], [6.26, 8.993, 18.036], [8.093, 9.902, 23.935], [9.84, 4.977, 22.115], [6.34, 8.755, 23.507], [6.338, 10.231, 22.125], [1.091, 6.092, 22.397], [6.208, 6.407, 18.144], [7.986, 3.597, 19.986], [4.586, 9.902, 23.94], [1.363, 6.358, 20.119], [9.845, 7.504, 21.915], [2.84, 3.509, 23.516], [6.339, 3.513, 23.511], [8.087, 2.216, 23.887], [2.832, 2.389, 19.858], [9.838, 3.51, 23.513], [9.841, 10.231, 22.119], [4.457, 3.596, 19.837], [2.978, 7.604, 19.881], [7.925, 5.119, 18.575], [4.591, 2.214, 23.891], [4.582, 6.271, 20.202], [6.444, 7.747, 19.845], [1.09, 0.845, 22.413], [9.824, 2.669, 19.821], [3.138, 6.572, 18.063], [1.089, 7.456, 23.873], [8.085, 10.342, 18.611], [1.09, 4.654, 23.931], [2.667, 8.067, 16.584], [6.304, 0.991, 18.369], [4.585, 1.064, 20.296], [6.34, 4.978, 22.109], [8.092, 7.462, 23.869], [6.335, 2.257, 21.93], [2.841, 4.974, 22.117], [1.141, 5.264, 18.418], [8.09, 6.095, 22.395], [4.975, 4.844, 16.383], [4.591, 4.658, 23.931], [0.626, 4.433, 16.419], [2.839, 8.753, 23.505], [1.245, 3.605, 19.797], [4.599, 10.255, 18.617], [1.085, 2.211, 23.888], [4.664, 8.851, 20.05], [9.826, 1.429, 18.221], [8.265, 9.564, 16.535], [6.341, 7.507, 21.917], [5.371, 7.068, 13.222], [5.9, 4.048, 14.273], [2.489, 9.158, 18.702], [1.131, 1.041, 20.168], [2.752, 3.993, 17.672], [4.593, 7.461, 23.869], [4.029, 3.666, 12.287], [6.31, 2.416, 19.81], [2.839, 10.229, 22.122], [3.671, 0.902, 14.089], [1.102, 9.496, 16.496], [4.59, 6.093, 22.396], [1.046, 0.26, 18.134], [8.711, 6.926, 17.454], [4.784, 7.582, 16.118], [9.751, 2.785, 13.754], [6.347, 3.542, 16.039], [3.468, 1.055, 15.873], [7.174, 6.589, 15.311], [7.834, 9.082, 20.037], [6.478, 7.588, 16.625], [0.809, 7.012, 17.212], [10.182, 5.527, 13.648], [9.606, 8.14, 15.079], [1.778, 1.917, 16.23], [7.16, 8.976, 14.14], [2.567, 6.953, 14.986], [1.027, 4.085, 12.99], [9.227, 5.742, 15.391], [10.033, 9.383, 18.541], [9.822, 4.544, 18.698], [10.002, 8.304, 17.043], [7.806, 6.247, 20.225], [1.762, 5.825, 11.834], [4.293, 5.824, 14.484], [4.917, 2.131, 15.949], [5.251, 2.145, 13.508]]}, "structure_after_r2SCAN": {"cell_angstrom": [10.5, 10.5, 29.0], "elements": "O O Si O Si O Si O O O O Si O Si O O Si O O O O O O Si O O O O Si O O O Si Si Si O O Si O O Si O Si O O Si Si O O Si O Si Si O Si Si O O O O O O O O O O O Si O O Si Si Hf O O Hf O Hf Hf O O O O O O Hf O Hf O O O O O Hf Hf O Hf Hf O O Hf Hf O O Hf Hf Hf O O Hf O Hf O O O O O O Hf Hf O O O Hf O Hf O O O O O O O O O O O O Hf O O O Hf Hf O O O Ti Ti O O Ti O O O O O O Ce Ce O O Ti O O Ce O Ce", "tags": "111000110001001010101111110011110111101001001100010100001011100110110101222222112212222211212222122111211211212111222212121211211121111121121121111111111111111111111111", "positions_angstrom": [[5.731, 4.309, 10.284], [9.968, 6.738, 11.036], [0.962, 6.356, 10.542], [10.055, 2.446, 8.856], [4.059, 4.326, 5.906], [10.076, 6.903, 7.698], [6.286, 8.027, 12.81], [7.496, 1.352, 12.391], [9.13, 8.247, 5.819], [6.52, 6.773, 7.661], [8.006, 0.011, 5.751], [5.284, 9.642, 10.512], [5.602, 4.932, 5.84], [1.937, 6.441, 5.598], [1.426, 7.67, 9.643], [5.473, 0.71, 6.488], [8.412, 6.785, 10.739], [7.048, 4.171, 7.893], [7.537, 7.365, 11.987], [9.766, 10.467, 7.604], [8.882, 0.496, 10.131], [5.579, 8.236, 9.753], [3.873, 10.182, 9.958], [3.211, 1.054, 9.387], [1.047, 5.343, 9.227], [2.735, 0.788, 18.082], [3.003, 5.303, 5.06], [2.064, 6.485, 7.223], [7.589, 1.24, 10.766], [7.738, 3.959, 16.361], [1.89, 3.165, 8.618], [6.273, 0.422, 10.31], [3.913, 1.186, 6.332], [8.345, 9.148, 14.834], [7.137, 4.131, 9.551], [3.601, 9.546, 16.404], [7.651, 2.733, 10.172], [9.46, 9.825, 6.114], [3.381, 4.905, 9.917], [7.665, 1.368, 7.946], [1.809, 9.397, 5.855], [8.156, 7.83, 9.526], [6.841, 5.403, 6.837], [6.835, 9.361, 7.864], [8.94, -0.044, 14.1], [0.921, 2.453, 9.682], [6.793, 7.977, 8.72], [0.389, 10.054, 5.33], [3.007, 0.001, 5.623], [1.784, 3.269, 15.966], [3.948, 2.685, 5.614], [2.45, 4.658, 8.62], [1.074, 7.456, 8.058], [0.328, 6.162, 5.293], [9.141, 1.09, 8.62], [9.542, 6.713, 6.171], [2.557, 3.693, 14.595], [3.537, 4.511, 7.387], [4.061, 2.262, 10.099], [7.106, 1.731, 14.834], [8.026, 5.325, 10.16], [3.166, 1.264, 7.778], [1.465, 8.93, 7.418], [0.718, 3.102, 11.124], [5.508, 9.297, 12.086], [2.218, 7.992, 5.093], [6.031, 3.375, 18.047], [8.389, 1.478, 13.832], [8.254, 5.712, 6.058], [1.668, 1.02, 9.89], [6.946, 0.243, 6.994], [4.266, 3.79, 10.653], [9.588, 8.31, 23.356], [2.585, 1.812, 21.787], [7.834, 4.216, 23.783], [7.837, 0.402, 22.268], [9.583, 1.814, 21.784], [4.336, 0.402, 22.271], [4.312, 4.651, 18.226], [7.87, 0.782, 20.093], [2.585, 7.06, 21.771], [0.836, 9.454, 23.788], [6.072, 8.622, 17.834], [7.84, 9.458, 23.789], [9.587, 4.533, 21.968], [6.087, 8.311, 23.36], [6.085, 9.787, 21.978], [0.838, 5.648, 22.251], [5.954, 6.008, 18.016], [7.754, 3.2, 19.829], [4.333, 9.458, 23.793], [1.122, 5.925, 19.945], [9.592, 7.06, 21.768], [2.587, 3.066, 23.369], [6.086, 3.069, 23.364], [7.834, 1.772, 23.74], [2.585, 1.962, 19.732], [9.585, 3.066, 23.366], [9.588, 9.787, 21.972], [4.186, 3.176, 19.643], [2.737, 7.188, 19.74], [7.685, 4.722, 18.437], [4.338, 1.77, 23.744], [4.322, 5.848, 20.055], [6.213, 7.346, 19.709], [0.837, 0.401, 22.266], [9.584, 2.276, 19.683], [2.892, 6.204, 17.909], [0.836, 7.012, 23.726], [7.854, 9.96, 18.494], [0.837, 4.21, 23.784], [2.41, 7.674, 16.429], [6.052, 0.607, 18.229], [4.327, 0.639, 20.134], [6.086, 4.534, 21.963], [7.839, 7.018, 23.722], [6.082, 1.813, 21.784], [2.588, 4.53, 21.97], [0.885, 4.885, 18.242], [7.837, 5.651, 22.249], [4.762, 4.483, 16.231], [4.338, 4.215, 23.785], [0.419, 4.129, 16.059], [2.586, 8.309, 23.359], [1.005, 3.181, 19.594], [4.352, 9.868, 18.437], [0.832, 1.767, 23.741], [4.43, 8.435, 19.834], [9.601, 1.023, 18.113], [8.189, 9.389, 16.444], [6.088, 7.063, 21.77], [5.154, 6.92, 13.036], [5.765, 3.726, 14.169], [2.236, 8.76, 18.58], [0.887, 0.61, 20.062], [2.491, 3.675, 17.442], [4.34, 7.017, 23.722], [4.044, 3.653, 12.25], [6.062, 2.016, 19.674], [2.586, 9.785, 21.975], [3.49, 0.633, 13.836], [0.835, 9.126, 16.388], [4.337, 5.649, 22.249], [0.798, -0.192, 18.092], [8.402, 6.594, 17.269], [4.502, 7.194, 16.022], [9.55, 2.558, 13.72], [6.132, 3.174, 15.966], [3.237, 0.688, 15.637], [6.851, 6.241, 15.116], [7.577, 8.687, 19.908], [6.199, 7.18, 16.51], [0.538, 6.631, 17.065], [9.692, 5.292, 13.391], [9.33, 7.844, 14.947], [1.637, 1.642, 15.916], [6.904, 8.749, 14.162], [2.349, 6.58, 14.823], [0.773, 4.008, 12.988], [8.923, 5.457, 15.239], [9.793, 8.947, 18.467], [9.582, 4.132, 18.454], [9.766, 7.968, 16.911], [7.568, 5.843, 20.078], [1.642, 5.727, 11.859], [4.162, 5.532, 14.28], [4.679, 1.768, 15.771], [5.078, 1.912, 13.364]]}, "run_times": ["melt and quench of 2 cells with the learned potential PET-MAD, 64 runs (168 atoms): 2,435 to 5,540 s each on 4 vCPUs (AMD EPYC, Intel Xeon).", "r²SCAN relaxation, 128 runs (168 atoms): 388 to 6,854 s each on 16 vCPUs (AMD EPYC, Intel Xeon).", "HSE06 single point, 3 runs (168 atoms): 588 to 840 s each on 16 vCPUs (AMD EPYC)."]}